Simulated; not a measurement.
{"formula": "NaSbF6", "space_group": "Fm-3m", "property": "electronic permittivity and Born charges", "method": {"name": "HSE06 perturbation theory, with the ions held, on the structure from r²SCAN", "program": "dft", "known_error": "In our tests of HSE06 on 19 crystals without moments, the electronic permittivity was typically 2% from the measured one, and at worst 35% too low."}, "notes": ["The indices and the reflectance, at normal incidence, hold well below the gap and above the vibrations, and the polarisability is by Clausius and Mossotti's relation.", "Tensors have x along a and y in the plane of a and b, and a Born tensor is that of the atom at its site's listed position, with a row for each direction of the field.", "The values leave out spin–orbit coupling.", "The remaining notes are on the crystal's structure and ground state.", "A real form can lie above another if it is made at high pressure or temperature. DFT can also misrank two forms, as r²SCAN puts rutile above anatase, and hcp Co above bcc.", "The gap of a halide in r²SCAN is typically 25 to 35% too narrow, by our tests."], "caution": "Some of these results are doubtful; see the notes after them.", "structure": {"cell": {"a": 8.315}, "sites": [["Na", "4a", 0, 0, 0], ["Sb", "4b", 0.5, 0.5, 0.5], ["F", "24e", 0.2726, 0, 0]], "relaxed_in": "r²SCAN", "starting_structure": "a calculated one from the Materials Project"}, "values": {"electronic_permittivity": 1.69, "refractive_index": 1.3, "principal_refractive_indices": [1.298, 1.298, 1.298], "birefringence": 0.0, "reflectance_below_the_gap": 0.017, "electronic_polarisability_Å3_per_formula_unit": 6.38, "electronic_permittivity_tensor": [[1.69, 0, 0], [0, 1.69, 0], [0, 0, 1.69]], "born_charges_e": [{"site": "Na", "mean": 1.18}, {"site": "Sb", "mean": 3.86}, {"site": "F", "mean": -0.84, "tensor": [[-1.33, 0, 0], [0, -0.6, 0], [0, 0, -0.6]]}]}, "ground_state": {"method": "r²SCAN", "program": "dft", "energy_above_hull_meV_per_atom": 7, "magnetic_order": "none"}, "notes_on_the_results": {"notes": ["The structure's stability wasn't tested in HSE06. In r²SCAN a vibration at Γ is imaginary, at 31i cm⁻¹.", "The remaining notes are on the crystal's structure and ground state.", "The crystal lies 7 meV per atom above another structure of this formula, one built by analogy with a form of NaBiF₆, in space group R-3."]}, "run_times": {"this_property": ["HSE06 single point (8 atoms, 16 k-points): 5 s on 16 vCPUs (AMD EPYC).", "HSE06 DFPT permittivity and Born charges with their ground state (8 atoms, 16 k-points, further k-points of its own for the field's response): 15 s on 16 vCPUs (AMD EPYC).", "Together these used 5.3 vCPU-minutes."]}}